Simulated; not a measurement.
{"formula": "VCrRhIr", "space_group": "Pmmm", "property": "Mössbauer parameters", "of": {"nucleus": "193Ir"}, "method": {"name": "r²SCAN", "program": "dft", "known_error": "These runs use the DFT code's usual PAW data, as the ground state did."}, "notes": ["The hyperfine field rests on the calculated magnetic order, leaves out its orbital and dipolar parts, which can be as large, and isn't given as a value. It has hardly been tested at this nucleus, and may be several times off.", "Spin–orbit coupling is left out, which can move the gradients at and beside Ir. In our tests it moved some heavy elements' by next to nothing, and Bi's in Bi₂Se₃ by over half.", "The gradients are those of the magnetic state, whose order, uneven filling of the orbitals or slight distortion can give a site a gradient or an asymmetry that the structure's symmetry forbids.", "The remaining notes are on the crystal's structure and ground state.", "r²SCAN puts the magnetic metals Cr, Fe and Co too low in energy beside many of their compounds, so one that has been made can seem unstable, most of all where that element is among its competing phases.", "r²SCAN can give a metal moments that are too large, or that the real one lacks, and can choose the wrong order."], "structure": {"cell": {"a": 3.595, "b": 3.902, "c": 3.858}, "sites": [["V", "1a", 0, 0, 0], ["Cr", "1g", 0, 0.5, 0.5], ["Rh", "1f", 0.5, 0.5, 0], ["Ir", "1d", 0.5, 0, 0.5]], "relaxed_in": "r²SCAN", "starting_structure": "a calculated one from the Alexandria database"}, "values": {"sites": {"Ir": {"isomer_shift_mm_per_s": 1.45, "quadrupole_splitting_mm_per_s": 1.61, "Vzz_1e21_V_per_m2": 10.4, "asymmetry": 0.15, "Vzz_axis": "along a", "contact_hyperfine_field_T": null}}}, "ground_state": {"method": "r²SCAN", "program": "dft", "energy_above_hull_meV_per_atom": 39, "magnetic_order": "antiferromagnetic"}, "notes_on_the_results": {"notes": ["The parameters are for atoms at rest. Velocities are for the γ ray of 73 keV. The splitting has the sign of eQVzz, for the ground level's tabulated quadrupole moment Q of +751 mb (Stone, IAEA, INDC(NDS)-0833, 2021).", "At Ir the calculation gives a contact hyperfine field of zero.", "By Löwdin's projections in the DFT code, Ir's d orbitals hold 7.96 electrons, and dxy + dx²−y² − (dxz + dyz)/2 − dz² is −0.02, with z along the axis of Vzz. These counts move charge from anions to cations, so they compare only between sites with like neighbours, and to about 0.03 electron. A positive imbalance makes Vzz more positive, but uneven p orbitals, which aren't counted, often outweigh it.", "The isomer shift is against Ir metal, from the density at the nucleus by a straight line that is fitted to the measured shifts of 7 sites. So few sites make the known error itself unsure, and five of them are complex ions, which we calculated in salts of our own choice."]}, "run_times": {"this_property": ["r²SCAN single point with electric field gradients (8 atoms, 16×16×16 k-mesh, spin-polarised): 3.9 min on 16 vCPUs (Intel Xeon).", "r²SCAN single point with electric field gradients on a coarser k-mesh as a check (8 atoms, 12×12×12 k-mesh, spin-polarised): 34 s on 16 vCPUs (Intel Xeon).", "r²SCAN single point (8 atoms, 784 k-points, spin-polarised): 23 s on 16 vCPUs (AMD EPYC).", "Together these used 78 vCPU-minutes."]}}